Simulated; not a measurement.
{"formula": "Mg3Pd4", "space_group": "R-3", "property": "plasma frequency and Fermi velocity", "method": {"name": "r²SCAN", "program": "The DFT code and BoltzTraP2 26.3.1", "known_error": "In our tests on 28 metals, its plasma frequencies missed the measured ones by 13% in the median and were mostly too high, most of all in the magnets Fe and FeSn, at 1.7 and 2.6 times the measured."}, "notes": ["BoltzTraP2 interpolated the bands from 4123 irreducible k-points. The sums over the Fermi surface are at 300 K, without spin–orbit coupling. The plasma frequency is Drude's, unscreened. All electrons are taken to have one mean free path λ, which isn't calculated. Correlations that make electrons heavier are left out."], "values": {"plasma_frequency_eV": 4.66, "rms_fermi_velocity_1e5_m_per_s": 5.71, "resistivity_times_mean_free_path_1e-16_ohm_m2": 14.1, "lowest_plasma_frequency_eV": 4.11, "highest_plasma_frequency_eV": 4.91, "resistivity_times_mean_free_path_along_best_axis_1e-16_ohm_m2": 13.0, "resistivity_times_mean_free_path_along_worst_axis_1e-16_ohm_m2": 17.1}, "structure": {"cell": {"a": 11.734, "c": 5.453}, "sites": [["Mg", "18f", 0.0461, 0.2314, 0.1792], ["Pd", "3a", 0, 0, 0], ["Pd", "3b", 0, 0, 0.5], ["Pd", "18f", 0.0486, 0.2442, 0.6718]], "relaxed_in": "r²SCAN", "starting_structure": "a calculated one from the Alexandria database"}, "ground_state": {"method": "r²SCAN", "program": "dft", "energy_above_hull_meV_per_atom": 8, "magnetic_order": "none"}, "notes_on_the_results": {"notes": ["The plasma frequency is 4.91 eV in the ab plane and 4.11 along c, with a root mean square of 4.66. On their own k-mesh, these sums have 0.40 states per eV and atom at the Fermi level.", "The resistivity times λ is 13.0 × 10⁻¹⁶ Ω m² in the ab plane and 17.1 along c, with a harmonic mean of 14.1."]}, "run_times": {"this_property": ["r²SCAN single point with band energies, 14 runs (14 atoms, 250 k-points): from 12 s (bands at 62 k-points) to 33 s (bands at 824 k-points) on 16 vCPUs (AMD EPYC), summing to 6.1 min.", "BoltzTraP2, band interpolation and Boltzmann transport, 4 runs (14 atoms, 7 bands): from 7 s (442 irreducible k-points) to 21 s (1,483 irreducible k-points) on 4 vCPUs (AMD EPYC), summing to 48 s.", "BoltzTraP2, band interpolation and Boltzmann transport (14 atoms, 7 bands, 4,123 irreducible k-points): 43 s on 32 vCPUs (AMD EPYC).", "Together these used 2.1 vCPU-hours."]}}